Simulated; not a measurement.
{"formula": "K6TeBr4", "space_group": "Cmcm", "property": "orbital make-up of the electronic states", "method": {"name": "r²SCAN+rVV10, with Löwdin's projections of the states", "program": "our DFT code", "known_error": "In our tests on 61 crystals, our DFT code and VASP agreed within 0.05 eV on a centre and 1 point on a share nine times in ten, but another choice of orbitals often changes a share by 10 to 60% of itself, and typically moves a centre by 0.1 eV, or by 0.3 for an early metal's d and 0.7 for a metal's p."}, "notes": ["Our DFT code projects the states on free atoms' orbitals, made orthogonal by Löwdin's method, and our own script averages over energy, so counts and shares are approximate.", "A shell's centre is the mean energy of the middle 80% of its filled states, over all its element's atoms, and its marks are the means around their 10% and 90% points. Its count includes its share of the bonds, so a formally empty shell has one too.", "Energies are from the valence-band top, and states are counted down to −17 eV. A shell may have gaps between its marks, so its centre is a mean and needn't be a level. Weight in a distant band can pull a mark far out, and the centre too.", "The shares of the highest filled and the lowest empty state are means over any states that are degenerate with them. Those within 0.3 eV can differ, since a flatter band nearby can outweigh that state.", "These states are calculated without spin–orbit coupling, which would split Br 4p and Te 5p.", "The remaining notes are on the crystal's structure and ground state.", "The gap in r²SCAN+rVV10 is typically 20 to 30% too narrow, by our tests."], "caution": "Some of these results are doubtful; see the notes after them.", "values": {"filled_shells": {"K 3p": {"electrons_per_atom": 6.0, "centre_eV": -14.15, "lower_mark_eV": -14.3, "upper_mark_eV": -14.0}, "Te 5s": {"electrons_per_atom": 1.8, "centre_eV": -9.12, "lower_mark_eV": -9.2, "upper_mark_eV": -9.1}, "Te 5p": {"electrons_per_atom": 5.4, "centre_eV": -0.7, "lower_mark_eV": -1.0, "upper_mark_eV": -0.3}, "Br 4p": {"electrons_per_atom": 5.8, "centre_eV": -3.25, "lower_mark_eV": -3.6, "upper_mark_eV": -3.0}}, "shares_within_0.3_eV_of_the_valence_band_top_percent": {"Te 5p": 95, "the rest": 4}, "shares_within_0.3_eV_of_the_conduction_band_bottom_percent": {"Te 5s": 8, "Te 5p": 2, "Br 4p": 2, "the rest": 88}, "shares_of_the_highest_filled_state_percent": {"Te 5p": 97, "the rest": 3}, "shares_of_the_lowest_empty_state_percent": {"Te 5s": 8, "Br 4p": 1, "the rest": 91}}, "structure": {"cell": {"a": 4.769, "b": 15.118, "c": 22.897}, "sites": [["K", "4a", 0, 0, 0], ["K", "4c", 0, 0.187, 0.25], ["K", "8f", 0, 0.2649, 0.5924], ["K", "8f", 0, 0.4495, 0.1651], ["Te", "4c", 0, 0.8413, 0.25], ["Br", "8f", 0, 0.0923, 0.1267], ["Br", "8f", 0, 0.361, 0.0381]], "relaxed_in": "r²SCAN+rVV10", "starting_structure": "a calculated one from the Alexandria database"}, "ground_state": {"method": "r²SCAN+rVV10", "program": "our DFT code", "energy_above_hull_meV_per_atom": 34, "magnetic_order": "none"}, "notes_on_the_results": {"notes": ["The highest energy at which K 3p holds most of the states is −13.90 eV, and the next band begins 4.70 eV above that.", "The rest of the states lies in shells that aren't named, such as most elements' outer s, or in no orbital, as between the atoms. At the conduction-band bottom it is so large that the named shells are a poor description. Most metals' empty p shells aren't projected on, so their neighbours' counts and shares take in part of that weight."]}, "run_times": {"this_property": ["Our DFT code, r²SCAN+rVV10 single point with density of states (22 atoms, 108 k-points, 432-point k-mesh for the density of states): 90 s on 16 vCPUs (AMD EPYC)."]}}